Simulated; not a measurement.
{"formula": "SrCa8As6", "space_group": "R-3", "property": "band gap", "method": {"name": "HSE06, without phonons or spin–orbit coupling, but for the values that name the coupling", "program": "dft", "known_error": "In our tests on 150 semiconductors to which it gave 1 to 4 eV, HSE06 missed the measured gap by 0.3 eV on average, and was up to about 1 eV too narrow in ionic ones."}, "notes": ["Coordinates of k are in the reciprocal axes of the conventional cell."], "structure": {"cell": {"a": 8.282, "c": 21.805}, "sites": [["Sr", "3a", 0, 0, 0], ["Ca", "6c", 0, 0, 0.333], ["Ca", "18f", 0.0006, 0.335, 0.7816], ["As", "18f", 0.0008, 0.3375, 0.9224]], "relaxed_in": "r²SCAN+rVV10", "starting_structure": "a calculated one from the Alexandria database"}, "values": {"band_gap_eV": 2.05, "gap_type": "indirect", "valence_top_at": "Γ", "conduction_bottom_at": "zone-boundary point k = (0, 0.5, 1)", "least_direct_gap_eV": 2.25, "least_direct_gap_at": "Γ", "band_gap_with_spin_orbit_eV": 2.04}, "ground_state": {"method": "r²SCAN+rVV10", "program": "dft", "energy_above_hull_meV_per_atom": 20, "band_gap_eV": 1.7, "magnetic_order": "none"}, "notes_on_the_results": {"notes": ["The gap with spin–orbit coupling is HSE06's, less the 0.01 eV that the coupling takes from the gap in r²SCAN on this structure."]}, "run_times": {"this_property": ["HSE06 single point with band energies (15 atoms, 3×3×3 k-mesh, bands at 5 k-points): 38 s on 16 vCPUs (AMD EPYC).", "r²SCAN single point, 2 runs (15 atoms): 11 s (3×3×3 k-mesh) and 18 s (98 k-points) on 4 vCPUs (AMD EPYC).", "r²SCAN single point with band energies, 2 runs (15 atoms, 3×3×3 k-mesh): 10 s (bands at 31 k-points) and 11 s (bands at 44 k-points) on 16 vCPUs (AMD EPYC).", "r²SCAN single point with band energies (15 atoms, 3×3×3 k-mesh, bands at 7 k-points): 15 s on 4 vCPUs (AMD EPYC).", "r²SCAN+SOC single point with band energies (15 atoms, 3×3×3 k-mesh, with a search for the band edges over many further k-points): 16 s on 16 vCPUs (AMD EPYC).", "Together these used 23 vCPU-minutes.", "Of these, the runs added for a study of the band edges with spin–orbit coupling (methods run: r²SCAN, r²SCAN+SOC) used 13 vCPU-minutes.", "A calculation may also rest on runs that weren't added for it."]}}